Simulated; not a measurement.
{"formula": "Sc2ZrRh3", "space_group": "P4/mmm", "property": "Bader charges", "method": {"name": "r²SCAN, with Bader's analysis of the density", "program": "our DFT code", "known_error": "In our tests on over 100 crystals, our DFT code's and VASP's mean charges of an element differed by 0.01 e in the median, and by about 0.3 e at most, in perchlorates, where our DFT code's match a calculation with all the electrons."}, "notes": ["Sites are numbered by element in the order of the structure's list, and are given only where an element's atoms differ by 0.05 e or more.", "A Bader charge is not an oxidation state: in a salt it's usually smaller, and in an alloy it also counts how the atoms share the space.", "Our own script averages the atoms' charges, and gives any maximum of the density on a bond between two like atoms of a non-metal or metalloid to those atoms.", "Electrons between the atoms, as in an electride, count as an atom's unless the density has a maximum there."], "values": {"mean_charges_e": {"Sc": 1.58, "Zr": 1.62, "Rh": -1.59}, "charges_of_unlike_sites_e": {"Rh1": -1.63, "Rh2": -1.57}, "mean_basin_volumes_Å3": {"Sc": 10.3, "Zr": 13.1, "Rh": 22.8}}, "structure": {"cell": {"a": 3.235, "c": 9.748}, "sites": [["Sc", "2g", 0, 0, 0.3369], ["Zr", "1a", 0, 0, 0], ["Rh", "1d", 0.5, 0.5, 0.5], ["Rh", "2h", 0.5, 0.5, 0.1659]], "relaxed_in": "r²SCAN", "starting_structure": "a calculated one from the Alexandria database"}, "ground_state": {"method": "r²SCAN", "program": "our DFT code", "energy_above_hull_meV_per_atom": 25, "magnetic_order": "none"}, "run_times": {"this_property": ["Our DFT code, r²SCAN single point with Bader charges (6 atoms, 864 k-points): 12 s on 4 vCPUs (AMD EPYC)."]}}